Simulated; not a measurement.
{"formula": "MgCdTe2", "space_group": "Pmc2_1", "property": "point defect", "of": {"defect": "Li on Mg's site"}, "method": {"name": "DD-RSH-CAM supercell at one k-point, with the atoms held where r²SCAN+rVV10 left them after a search in PBEsol, and corrected for its size", "program": "VASP 6.6.1, with our DFT code for the band gap and the permittivities, and pydefect 0.10.1 for the correction", "known_error": "Four deep acceptors' levels were 0.4 to 1.2 eV deeper than measured."}, "notes": ["Charges from +1 to −1 were calculated, in a supercell of 48 atoms whose images lie 10.9 Å apart. There, at one mean-value k-point, away from Γ, VASP relaxed seven defect structures with PBEsol, and then, with r²SCAN+rVV10, the best at each charge that the defect held. A relaxation stops, often at its first step in the second functional, once it is predicted to gain under 4 meV more in the first or 8 meV in the second, and that gain is counted. One that runs out of steps may have up to 50 meV left. The size correction (after Kumagai and Oba) uses a static permittivity of 8.3 to 8.8 by axis.", "VASP then ran DD-RSH-CAM on four of the defect's structures and on the perfect cell, with the atoms held. Those are the states that were stable in r²SCAN or might become so, and the hybrid hasn't tested any other charge. The valence-band top is the perfect cell's highest level, moved by r²SCAN's step from its k-point to the true top, and the gap of 3.0 eV is DD-RSH-CAM's by our DFT code. These values leave out spin–orbit coupling, which narrows the ground state's gap by 0.25 eV. DD-RSH-CAM's share of exact exchange falls from 100% at short range to 17% at long range, which is the inverse of the crystal's electronic permittivity, and is half way between at 0.4 Å.", "This Li has no valence electron left to give once the defect's charge is −1, so at +1 the further holes are on the host's atoms, some of which may have formed a new bond. Only the nearest neighbours are listed, so longer bonds may be left out.", "The remaining notes are on the crystal's structure and ground state.", "The gap in r²SCAN+rVV10 is typically 20 to 30% too narrow, by our tests.", "With spin–orbit coupling a gap in r²SCAN+rVV10 is usually too narrow, so it needn't be nearer the real one than the gap without."], "caution": "Some of these results are doubtful; see the notes after them.", "structure": {"cell": {"a": 4.588, "b": 7.908, "c": 7.498}, "sites": [["Mg", "2a", 0, 0.1665, 0], ["Cd", "2b", 0.5, 0.3332, 0.4986], ["Te", "2a", 0, 0.1639, 0.6283], ["Te", "2b", 0.5, 0.3293, 0.1211]], "relaxed_in": "r²SCAN+rVV10", "starting_structure": "a calculated one from the Alexandria database"}, "values": {"host_band_gap_eV": 2.96, "stable_charges": [1, -1], "transition_levels": [{"charges": "+1/-1", "above_valence_band_eV": 0.5, "below_conduction_band_eV": 2.46}]}, "ground_state": {"method": "r²SCAN+rVV10", "program": "our DFT code", "energy_above_hull_meV_per_atom": 4, "magnetic_order": "none"}, "notes_on_the_results": {"notes": ["As the Fermi level rises through the gap, the defect's charge goes from +1 to −1. (+1/−1) lies 0.50 eV above the valence-band top and 2.46 eV below the conduction-band bottom. It takes more than one electron at once (negative U), and there the charge 0 lies 0.26 eV higher.", "Counting from the valence-band top, the study from r²SCAN+rVV10's energies, in HSE06's gap of 2.4 eV, has (+1/0) unsettled at 0.08 eV; (0/−1) at 0.25 eV. That puts (0/−1) 2.17 eV below HSE06's conduction-band bottom. That study's energy at a charge of 0 isn't plain r²SCAN's, whose self-interaction tends to spread a carrier. The trapped hole's energy is taken from its orbital, as calculated in the same structure without that carrier.", "At a charge of −1, it has 4 Te at 2.72 Å, where Mg had 4 Te at 2.78 Å. At a charge of +1, it has 4 Te at 2.61 to 2.79 Å, where Mg had 4 Te at 2.78 Å, and lies 0.6 Å off the site, and 2 Te atoms have moved 0.9 Å off their sites.", "Another form of this crystal is 1 meV per atom lower, so this one may be unstable to a distortion that this supercell can't hold."]}, "run_times": {"this_property": ["Our DFT code, r²SCAN DFPT permittivity and Born charges with their ground state (8 atoms, 54 k-points, 128-point k-mesh for the density and further k-points of its own for the field's response): 57 s on 16 vCPUs (AMD EPYC).", "Our DFT code, RPA@r²SCAN dielectric matrix at one q-point with its ground state (8 atoms, 2 k-points, 1,135 empty bands, 150 eV screening cutoff): 22 s on 16 vCPUs (AMD EPYC).", "Our DFT code, DD-RSH-CAM single point (8 atoms, 45 k-points): 72 s on 16 vCPUs (AMD EPYC).", "Our DFT code, DD-RSH-CAM's screened stand-in single point with band energies (8 atoms, 45 k-points, bands at 2 k-points): 88 s on 16 vCPUs (AMD EPYC).", "Our DFT code, r²SCAN single point, 2 runs (8 atoms): 8 s (45 k-points) and 16 s (144 k-points) on 4 vCPUs (AMD EPYC).", "Our DFT code, r²SCAN single point with band energies, 3 runs (8 atoms): from 9 s (45 k-points, bands at 4 k-points) to 16 s (45 k-points, bands at 48 k-points) on 4 vCPUs (AMD EPYC), summing to 37 s.", "Our DFT code, HSE06 single point with band energies (8 atoms, 45 k-points, bands at 2 k-points): 67 s on 16 vCPUs (AMD EPYC).", "Our DFT code, r²SCAN DFPT Γ-point phonons, permittivity and Born charges with their ground state (8 atoms, 54 k-points, 128-point k-mesh for the density and further k-points of its own for the field's response): 78 s on 16 vCPUs (AMD EPYC).", "pydefect, finite-size charge corrections, 11 runs: 2 to 3 s each on 4 vCPUs (Intel Xeon), summing to 26 s.", "Its runs, timed or not, include those on the perfect crystal, and the semilocal search for the defect's structures."]}}